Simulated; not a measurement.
{"formula": "Ba4ZnGa", "space_group": "P4/mmm", "property": "Bader charges", "method": {"name": "r²SCAN+rVV10, with Bader's analysis of the density", "program": "our DFT code", "known_error": "In our tests on over 100 crystals, our DFT code's and VASP's mean charges of an element differed by 0.01 e in the median, and by about 0.3 e at most, in perchlorates, where our DFT code's match a calculation with all the electrons."}, "notes": ["Sites are numbered by element in the order of the structure's list, and are given only where an element's atoms differ by 0.05 e or more.", "A Bader charge is not an oxidation state: in a salt it's usually smaller, and in an alloy it also counts how the atoms share the space.", "Our own script averages the atoms' charges, and gives any maximum of the density on a bond between two like atoms of a non-metal or metalloid to those atoms."], "caution": "Some of these results are doubtful; see the notes after them.", "values": {"mean_charges_e": null}, "structure": {"cell": {"a": 4.111, "c": 15.169}, "sites": [["Ba", "2g", 0, 0, 0.3765], ["Ba", "2h", 0.5, 0.5, 0.125], ["Zn", "1a", 0, 0, 0], ["Ga", "1d", 0.5, 0.5, 0.5]], "relaxed_in": "r²SCAN+rVV10", "starting_structure": "a calculated one from the Alexandria database"}, "ground_state": {"method": "r²SCAN+rVV10", "program": "our DFT code", "energy_above_hull_meV_per_atom": 6, "magnetic_order": "ferromagnetic", "kind_of_order_is_decided_in_this_method": false}, "notes_on_the_results": {"notes": ["A run for this analysis departs from the ground state's: a moment differs by 0.24 μB. So one of the two isn't converged, or they are in different states. For that reason its figures, which follow, don't count as the crystal's values.", "Bader charges, in e, as each element's mean: Ba +0.79, Zn −1.54 and Ga −1.61.", "Where an element's atoms differ, their charges by site are: Ba1 +0.86 and Ba2 +0.72.", "The atoms' regions have mean volumes, in Å³, of: Ba 41.2, Zn 45.4 and Ga 46.0.", "The remaining notes are on the crystal's structure and ground state.", "The magnetic order is undecided, since the lowest states are too close to rank with confidence. DFT often gives a metal weak moments that the real one lacks, so this one's may not be real."]}, "run_times": {"this_property": ["Our DFT code, r²SCAN+rVV10 single point with Bader charges, 2 runs (6 atoms, 400 k-points, spin-polarised): 33 to 47 s each on 16 vCPUs (AMD EPYC)."]}}